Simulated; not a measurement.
{"material": "amorphous SiO₂/largely crystalline HfO₂ with an oxide layer of 75% Pr and 25% P", "family": "dipole layers between amorphous silica and largely crystalline hafnia", "design": {"dopant": "Pr", "codopant": "P", "share": 25}, "added_cations_1e14_per_cm2": {"P": 1.81, "Pr": 5.44}, "method": "Learned potentials made this structure. NEP89 quenched the two films, and PET-MAD relaxed them, and then, with every mass set to 25 u, melted the middle of the stack at 5000 K, held it at 3200 K for 4.5 ps, cooled it to 1400 K in 9 ps and then to 100 K, and relaxed it. r²SCAN in our DFT code at 500 eV (PAW, Γ point, dipole correction) then relaxed it for up to 12 steps, towards 0.12 eV/Å. Atoms tagged 0 stayed where the potentials put them, and those tagged 2 moved as one body. The undoped stacks' and crystalline oxides' values were calculated beforehand in our DFT code, with the same PAW files. A threshold shift is the vacuum step of a blank, which is the same stack with a layer of HfO₂, less this stack's. The learned potential is poor for open 4f shells, so it melted La in place of Pr, and only the DFT relaxation tells the two apart. There Pr is trivalent, with its 4f electrons held in the core, so their levels are left out of the gap. In trials with P alone, no chain of bonds joined the silica to the hafnia in 3 of 16 cells. The shift of such a cell is that of two separate faces with the oxide between them, and not of a bonded gate stack.", "check_against_measurements": "This method missed its check: for six elements, differences between mean shifts were 0.32 V off, where 0.25 was allowed and predicting no change gives 0.44. That supports a large change's direction, and not its size. The other quantities are unchecked. No measured shift was compared for P. No measured shift was compared for Pr.", "limits": "There is no silicon channel, gate metal or fixed charge, and the layer was put at the interface by hand. The potentials have no explicit long-range electrostatics. PET-MAD's energies favour large dipoles more than r²SCAN's do, so it probably exaggerates differences between layers. The slab's free faces can set its gap. The melt's height is fixed by an assumed volume for each oxide, which the added thickness mostly repeats.", "note": "This is one small glass. Its step scatters from glass to glass by 0.6 to 1.2 V, depending on the layer, so only the mean of many is a prediction. A state's shares are as our DFT code divides it among the atoms, and another division would give other shares.", "caution": "Some of these results are doubtful; see the notes after them.", "zero_of_the_shifts": "The blank only adds HfO₂ to HfO₂, which should shift nothing, yet its vacuum step lies 0.26 ± 0.05 V from that of the stack with no layer, for an unknown cause. So the zero of these shifts is unsure by about that much, and those from the blank were mostly more negative than the measured ones.", "threshold_shift_of_all_cells_V": {"mean": -0.484, "standard_error": 0.085, "cells": 127, "mean_from_the_stack_with_no_layer": -0.223}, "r2SCAN": {"vacuum_step_hafnia_less_silica_eV": -0.579, "slab_gap_eV": 4.008, "highest_filled_state_shares": {"O": 0.94, "Si": 0.0, "Hf": 0.05, "P": 0.0, "Pr": 0.0}, "lowest_empty_state_shares": {"O": 0.57, "Si": 0.12, "Hf": 0.0, "P": 0.0, "Pr": 0.31}, "threshold_shift_V": -0.716, "largest_force_left_eV_per_angstrom": 0.425, "dopants": {"P": {"effective_coordination_number": 3.97, "oxygen_bond_angstrom": 1.532, "share_of_its_oxygens_on_Si": 0.12, "share_of_its_oxygens_on_Hf": 0.5}, "Pr": {"effective_coordination_number": 4.89, "oxygen_bond_angstrom": 2.371, "share_of_its_oxygens_on_Si": 0.39, "share_of_its_oxygens_on_Hf": 0.48}}, "Si_O_Si_bridges": 42, "oxygens_on_one_Si": 12, "O_O_bonds": 0}, "structure_from_the_learned_potentials": {"cell_angstrom": [10.5, 10.5, 30.0], "elements": "O O Si O O O O Si O O O Si O O O Si O Si Si O O O O O O O Si O Si Si O O O Si O O Si O Si O Si O O O O Si O O Si O Si O O O O Si O O Si O O Si Si O O Si Si O Si Si O O O O Hf O O O O O O O O O Hf Hf O Hf Hf O O Hf O Hf O O O Hf O Hf Hf O O O O O O Hf Hf O O O Hf Hf O O Hf O Hf O O Hf O O O Hf O O O O Hf Hf O Hf O O O Hf O O O O Hf Hf O O P O O O O O Pr Pr Pr O O Pr O O O O Pr P O Pr", "tags": "1000100110000110010010110010011010101111100110011111001110000100111100112212111222122212111221121121212122212211121212112222122111122211211121211111111111111111111111", "positions_angstrom": [[6.411, 9.304, 9.993], [10.329, 9.98, 5.604], [3.38, 1.358, 6.307], [6.757, 5.049, 8.501], [0.792, 9.263, 10.066], [6.169, 8.656, 5.804], [4.841, 9.188, 7.986], [3.536, 8.544, 12.061], [6.295, 1.83, 12.99], [3.032, 5.545, 5.379], [8.821, 7.913, 5.68], [7.364, 7.682, 6.347], [7.902, 3.769, 6.532], [7.992, 7.352, 10.402], [3.309, 10.037, 12.646], [0.332, 0.782, 6.422], [10.494, 8.426, 7.712], [4.825, 1.97, 8.842], [10.331, 9.633, 8.802], [9.469, 2.91, 8.528], [0.084, 2.928, 11.061], [4.723, 3.605, 9.128], [6.773, 3.574, 10.944], [4.637, 0.725, 9.92], [10.488, 4.592, 6.824], [1.016, 7.548, 5.413], [10.096, 3.788, 9.776], [3.54, 8.05, 6.041], [9.413, 3.357, 6.968], [7.068, 3.275, 12.55], [0.627, 1.862, 13.314], [0.295, 0.471, 8.026], [0.558, 4.397, 13.374], [10.304, 8.426, 6.082], [6.286, 4.298, 13.5], [1.853, 0.997, 5.987], [0.576, 8.292, 11.363], [9.013, 4.894, 10.185], [5.305, 9.463, 15.677], [8.375, 8.133, 14.158], [9.139, 9.383, 13.596], [9.912, 2.078, 6.1], [6.963, 6.157, 6.044], [6.47, 2.19, 8.637], [0.931, 4.574, 9.295], [3.625, 4.202, 6.145], [1.872, 6.428, 7.544], [10.412, 6.85, 11.102], [7.672, 8.527, 9.383], [3.903, 8.737, 10.461], [6.352, 3.716, 9.393], [10.18, 9.122, 12.386], [3.558, 1.579, 7.914], [3.666, 2.724, 5.456], [5.857, 9.806, 14.166], [4.9, 9.608, 9.564], [4.4, 7.471, 12.856], [4.324, 0.111, 5.84], [2.386, 6.914, 6.061], [5.187, 4.408, 6.513], [7.48, 7.823, 7.947], [8.897, 6.225, 11.125], [4.714, 9.126, 6.385], [2.556, 3.998, 7.369], [8.231, 5.878, 12.498], [10.297, 3.131, 12.701], [6.878, 0.596, 13.921], [1.998, 7.875, 12.038], [6.7, 4.818, 6.89], [1.29, 4.928, 7.78], [8.661, 3.063, 12.842], [8.812, 9.678, 9.307], [6.394, 5.788, 24.557], [1.144, 8.542, 22.796], [2.87, 3.462, 18.953], [1.136, 5.814, 22.605], [4.3, 8.205, 15.822], [6.18, 2.64, 17.454], [1.342, 4.991, 18.671], [4.648, 8.544, 22.784], [4.646, 0.569, 22.599], [6.394, 0.538, 24.552], [6.418, 9.914, 20.964], [2.892, 5.789, 24.551], [9.897, 9.662, 23.094], [8.142, 1.825, 24.189], [1.877, 1.796, 19.092], [8.143, 7.074, 24.186], [1.053, 0.569, 20.421], [2.83, 4.59, 20.874], [3.584, 5.406, 15.288], [4.644, 1.827, 24.183], [4.643, 3.292, 22.794], [4.854, 0.828, 20.556], [6.77, 1.952, 20.152], [9.894, 8.227, 24.621], [2.422, 6.819, 17.344], [8.354, 0.814, 20.548], [6.392, 8.229, 24.608], [4.47, 6.212, 20.454], [4.644, 7.079, 24.178], [1.087, 9.574, 19.065], [6.392, 2.979, 24.618], [6.274, 4.689, 20.995], [1.14, 3.29, 22.793], [9.891, 5.785, 24.557], [8.15, 8.539, 22.796], [9.753, 8.637, 18.912], [9.889, 4.409, 23.086], [9.89, 2.977, 24.614], [6.254, 7.205, 20.668], [7.894, 4.752, 18.961], [8.21, 6.0, 20.428], [2.89, 4.41, 23.086], [9.782, 9.79, 20.864], [2.897, 8.228, 24.607], [6.398, 8.647, 19.252], [9.897, 0.536, 24.565], [6.596, 0.693, 17.334], [2.732, 7.159, 20.47], [2.891, 2.978, 24.613], [2.897, 9.661, 23.082], [8.149, 0.563, 22.608], [4.645, 5.814, 22.601], [9.881, 4.783, 21.019], [1.142, 1.825, 24.185], [2.898, 0.537, 24.55], [5.171, 10.415, 18.781], [4.743, 7.676, 18.587], [4.421, 2.605, 19.826], [6.275, 3.697, 19.211], [6.394, 4.41, 23.088], [8.14, 3.286, 22.794], [1.141, 7.076, 24.185], [1.49, 0.077, 16.224], [6.528, 9.179, 16.747], [8.141, 5.813, 22.604], [1.078, 5.958, 20.581], [8.022, 7.568, 18.924], [3.047, 10.379, 20.82], [1.139, 0.567, 22.604], [10.026, 7.218, 20.409], [6.4, 9.662, 23.083], [4.496, 6.376, 16.855], [3.242, 2.476, 14.161], [9.94, 9.309, 16.973], [0.414, 9.532, 15.825], [0.02, 6.926, 17.887], [6.088, 5.683, 16.023], [7.172, 1.178, 15.412], [8.132, 0.049, 13.083], [7.999, 10.292, 18.755], [2.701, 1.554, 12.258], [3.041, 9.441, 17.931], [5.092, 3.381, 15.39], [0.854, 5.164, 16.209], [10.064, 10.196, 14.705], [1.868, 6.288, 14.176], [3.144, 3.211, 17.002], [1.067, 8.261, 15.294], [4.691, 0.341, 16.305], [4.606, 5.039, 18.684], [6.567, 6.726, 13.831], [1.119, 5.995, 17.454], [9.962, 1.83, 20.366], [1.491, 2.571, 15.572]]}, "structure_after_r2SCAN": {"cell_angstrom": [10.5, 10.5, 30.0], "elements": "O O Si O O O O Si O O O Si O O O Si O Si Si O O O O O O O Si O Si Si O O O Si O O Si O Si O Si O O O O Si O O Si O Si O O O O Si O O Si O O Si Si O O Si Si O Si Si O O O O Hf O O O O O O O O O Hf Hf O Hf Hf O O Hf O Hf O O O Hf O Hf Hf O O O O O O Hf Hf O O O Hf Hf O O Hf O Hf O O Hf O O O Hf O O O O Hf Hf O Hf O O O Hf O O O O Hf Hf O O P O O O O O Pr Pr Pr O O Pr O O O O Pr P O Pr", "tags": "1000100110000110010010110010011010101111100110011111001110000100111100112212111222122212111221121121212122212211121212112222122111122211211121211111111111111111111111", "positions_angstrom": [[6.384, 9.302, 9.983], [10.329, 9.98, 5.604], [3.38, 1.358, 6.307], [6.757, 5.049, 8.501], [0.812, 9.193, 10.015], [6.169, 8.656, 5.804], [4.841, 9.188, 7.986], [3.541, 8.638, 12.036], [6.097, 1.979, 13.002], [3.032, 5.545, 5.379], [8.821, 7.913, 5.68], [7.364, 7.682, 6.347], [7.902, 3.769, 6.532], [8.074, 7.475, 10.45], [3.262, 10.119, 12.603], [0.332, 0.782, 6.422], [10.494, 8.426, 7.712], [4.822, 1.975, 8.846], [10.331, 9.633, 8.802], [9.469, 2.91, 8.528], [-0.088, 3.032, 11.089], [4.723, 3.605, 9.128], [6.807, 3.599, 10.874], [4.647, 0.739, 9.91], [10.488, 4.592, 6.824], [1.016, 7.548, 5.413], [10.055, 3.86, 9.75], [3.54, 8.05, 6.041], [9.413, 3.357, 6.968], [6.898, 3.376, 12.515], [0.381, 1.757, 13.196], [0.295, 0.471, 8.026], [0.265, 4.248, 13.576], [10.304, 8.426, 6.082], [6.036, 4.491, 13.284], [1.853, 0.997, 5.987], [0.585, 8.391, 11.415], [9.076, 5.094, 10.026], [5.007, 9.813, 15.578], [8.438, 8.19, 13.834], [9.038, 9.58, 13.401], [9.912, 2.078, 6.1], [6.963, 6.157, 6.044], [6.455, 2.191, 8.58], [0.968, 4.529, 9.294], [3.625, 4.202, 6.145], [1.872, 6.428, 7.544], [10.397, 6.918, 11.396], [7.667, 8.566, 9.373], [3.802, 8.795, 10.4], [6.347, 3.706, 9.352], [10.204, 9.436, 12.259], [3.558, 1.579, 7.914], [3.666, 2.724, 5.456], [5.758, 9.951, 14.122], [4.873, 9.621, 9.56], [4.596, 7.659, 12.688], [4.324, 0.111, 5.84], [2.386, 6.914, 6.061], [5.187, 4.408, 6.513], [7.48, 7.823, 7.947], [8.896, 6.281, 11.141], [4.714, 9.126, 6.385], [2.556, 3.998, 7.369], [8.2, 5.755, 12.431], [10.056, 3.072, 12.723], [6.76, 0.747, 13.889], [2.001, 7.947, 12.1], [6.7, 4.818, 6.89], [1.29, 4.928, 7.78], [8.448, 3.051, 12.889], [8.804, 9.72, 9.266], [5.997, 6.279, 24.269], [0.747, 9.033, 22.508], [2.57, 3.854, 18.693], [0.738, 6.305, 22.317], [3.916, 8.627, 15.724], [5.773, 3.117, 17.027], [1.023, 5.25, 18.45], [4.251, 9.035, 22.497], [4.249, 1.06, 22.312], [5.997, 1.029, 24.264], [6.031, 10.385, 20.682], [2.494, 6.28, 24.263], [9.499, 10.153, 22.806], [7.745, 2.316, 23.901], [1.533, 2.224, 18.864], [7.746, 7.565, 23.899], [0.635, 1.055, 20.168], [2.493, 5.092, 20.598], [3.122, 5.696, 15.021], [4.247, 2.318, 23.895], [4.245, 3.783, 22.506], [4.416, 1.188, 20.235], [6.415, 2.193, 19.366], [9.496, 8.718, 24.333], [2.049, 7.104, 17.099], [7.944, 1.249, 20.267], [5.994, 8.72, 24.32], [4.054, 6.622, 20.135], [4.246, 7.57, 23.89], [0.608, 10.036, 18.909], [5.994, 3.47, 24.33], [5.954, 5.053, 20.671], [0.742, 3.781, 22.506], [9.494, 6.276, 24.269], [7.753, 9.03, 22.508], [9.328, 9.049, 18.826], [9.492, 4.9, 22.799], [9.493, 3.468, 24.326], [5.856, 7.609, 20.423], [7.52, 5.158, 18.621], [7.76, 6.379, 20.154], [2.493, 4.901, 22.799], [9.366, 10.297, 20.667], [2.5, 8.719, 24.32], [6.037, 9.008, 18.96], [9.5, 1.027, 24.278], [6.246, 1.166, 17.194], [2.33, 7.645, 19.992], [2.494, 3.469, 24.326], [2.5, 10.152, 22.795], [7.752, 1.054, 22.321], [4.248, 6.305, 22.313], [9.496, 5.209, 20.701], [0.745, 2.316, 23.898], [2.501, 1.028, 24.262], [4.665, 10.705, 18.52], [4.417, 7.916, 18.358], [4.106, 3.031, 19.653], [5.914, 4.111, 18.815], [5.997, 4.901, 22.8], [7.743, 3.776, 22.506], [0.744, 7.567, 23.897], [1.208, 0.184, 16.156], [6.132, 9.527, 16.75], [7.744, 6.304, 22.317], [0.592, 6.439, 20.259], [7.653, 7.892, 18.677], [2.638, 10.739, 20.553], [0.742, 1.058, 22.317], [9.52, 7.73, 20.421], [6.003, 10.152, 22.795], [4.103, 6.719, 16.508], [2.911, 2.614, 13.964], [9.675, 9.329, 16.82], [0.138, 9.656, 15.7], [-0.169, 7.228, 18.158], [5.701, 6.026, 15.717], [7.16, 1.303, 15.367], [7.948, 0.187, 12.941], [7.699, 10.574, 18.555], [2.429, 1.555, 12.129], [2.61, 9.464, 18.028], [4.644, 3.715, 15.068], [0.205, 5.654, 16.101], [9.787, 10.392, 14.633], [1.198, 6.365, 14.061], [2.769, 3.539, 16.751], [0.779, 8.445, 15.054], [4.533, 0.821, 15.978], [4.223, 5.387, 18.358], [6.54, 6.876, 13.663], [0.738, 6.32, 17.339], [9.528, 2.28, 20.004], [1.195, 2.558, 15.44]]}, "notes_on_the_results": {"known_limit": "Where our DFT code holds a lanthanide's 4f shell in the core, it uses pslibrary's PAW files with an added f projector. That projector was set by agreement with VASP, so a repeat in VASP isn't wholly independent. "}, "run_times": ["melt and quench of 2 cells with the learned potential PET-MAD, 64 runs (166 atoms): 2,110 to 5,185 s each on 4 vCPUs (AMD EPYC, Intel Xeon).", "r²SCAN relaxation in our DFT code, 127 runs (166 atoms): 153 to 1,042 s each on 16 vCPUs (AMD EPYC, Intel Xeon).", "HSE06 single point in our DFT code, 4 runs (166 atoms): 473 to 722 s each on 16 vCPUs (AMD EPYC)."]}